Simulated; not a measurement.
{"formula": "ReBrCl3", "space_group": "C2/m", "property": "effective masses", "method": {"name": "r²SCAN+rVV10 without spin–orbit coupling or phonons, as the bare bands' conductivity masses, averaged over each edge's carriers at 300 K", "program": "The DFT code and BoltzTraP2 26.3.1"}, "notes": ["A carrier's mass is the harmonic mean over directions.", "The distance to the next band is the least at one k-point, among the states within 0.1 eV of the edge.", "Spin–orbit coupling on its heavy atoms can change the masses markedly.", "The moments are held in their order, which a real crystal may have lost at 300 K. Another order, even of nearly the same energy, can halve or double a heavy mass.", "The remaining notes are on the crystal's structure and ground state.", "The crystal's structure is within 0.1 Å of space group Immm.", "Without a U, the gap in r²SCAN+rVV10 of a compound with moments on an open d shell can be several times too narrow.", "With spin–orbit coupling a gap in r²SCAN+rVV10 is usually too narrow, so it needn't be nearer the real one than the gap without.", "The magnetic orders were compared without spin–orbit coupling, which is strong on Re, and can change which is lowest.", "r²SCAN+rVV10 can choose the wrong magnetic order, or give one to a crystal that really has none."], "caution": "Some of these results are doubtful; see the notes after them.", "structure": {"cell": {"a": 12.011, "b": 6.563, "c": 7.945, "beta": 130.86}, "sites": [["Re", "4g", 0, 0.203, 0], ["Br", "4i", 0.3111, 0, 0.8162], ["Cl", "4i", 0.2121, 0, 0.2067], ["Cl", "8j", 0.0035, 0.2352, 0.2915]], "relaxed_in": "r²SCAN+rVV10", "starting_structure": "a calculated one, made by putting other elements into a structure from the Materials Project or the Crystallography Open Database and relaxing it with the learned potential PET-OMat"}, "values": {"electron_mass_mₑ": 3.3, "electron_masses_by_direction_mₑ": {"normal to the bc plane": 2.5, "along c": 2.6, "along b": 9.0}, "electron_density_of_states_mass_mₑ": 4.2, "effective_density_of_conduction_states_at_300_K_per_cm3": 2.2e+20, "distance_to_the_next_conduction_band_of_its_spin_eV": 0.04, "hole_mass_mₑ": 5.5, "hole_masses_by_direction_mₑ": {"at 15° from a": 3.7, "at 15° from the normal to the ab plane": 5.8, "along b": 9.8}, "hole_density_of_states_mass_mₑ": 11, "effective_density_of_valence_states_at_300_K_per_cm3": 9.1e+20, "distance_to_the_next_valence_band_of_its_spin_eV": 0.0}, "ground_state": {"method": "r²SCAN+rVV10", "program": "dft", "energy_above_hull_meV_per_atom": 4, "magnetic_order": "antiferromagnetic"}, "notes_on_the_results": {"notes": ["The gap of these bands, 1.26 eV, is well under HSE06's, 2.25, so their edges may be other states than the real ones, or have other shapes.", "The magnetic cell is twice as large as the crystal's primitive cell. That folds the bands, so the next band can be the same one, brought from another wavevector."], "on_the_method": {"known_error": "We have no test on magnets or on bands as narrow as its electrons' and holes', whose masses depend strongly on the functional, and whose real carriers often hop as small polarons."}}, "run_times": {"this_property": ["r²SCAN+rVV10 single point with band energies, 7 runs (20 atoms, 96 k-points, spin-polarised): from 16 s (bands at 65 k-points) to 2.9 min (bands at 320 k-points) on 16 vCPUs, summing to 8.6 min.", "BoltzTraP2, band interpolation and Boltzmann transport (20 atoms, 22 bands, 593 irreducible k-points): 23 s on 4 vCPUs (Intel Xeon).", "Together these used 2.3 vCPU-hours."]}}